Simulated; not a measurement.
{"material": "amorphous Hf₄₈La₃₈Al₁₄ oxide", "family": "amorphous high-κ oxides", "design": {"base": "Hf", "second": "Al", "second_percent": 14, "third": "La", "third_percent": 38, "fourth": null, "fourth_percent": 0, "nitrogen": 0}, "nominal_atomic_percent": {"Al": 5.11, "Hf": 17.52, "La": 13.87, "O": 63.5}, "method": "One cell of this glass, which learned potentials quenched from the melt and DFT then relaxed. One cell's values scatter about the glass's. Springs kept the hot anions from pairing. So fast a quench leaves more disorder than a real glass has, and the composition may really crystallise or unmix. VASP then calculated the cells in r²SCAN+rVV10 at one k-point, without spin. A cell counts as relaxed if no force is over 0.15 eV/Å. A learned potential proposes how the ions follow a strain or a field, and directions in which it slides are pinned. That can leave one cell's modulus a fifth too high. The moduli are Voigt's averages, an upper bound. Neighbours are counted within 1.32 times the cation's usual distance to its three nearest anions, and their means are over the cations. The mean bond length averages each kind of bond's median. The formation energy is from the elements' crystals and molecules, whose runs had their own cutoff and k-meshes, with no correction. The electrons' responses are plain r²SCAN's. The spectrum is of independent electrons on a finer mesh, with the empty bands raised by HSE06's shift. Tauc's line is fitted where α is 30,000 to 200,000 per cm, and no gap is given where it ends well below the cells' lowest transitions. The index is at 633 nm, from ε∞ in a finite field, with that spectrum's dispersion.", "check_against_measurements": {"summary": "Against measurements on dense films and bulk glasses of oxides and oxynitrides, this method's mean error, and its root-mean-square error in a change, were: density 1% low and 5% (45 cases); Young's modulus 18% low and 21% (29 cases); index 1% high and 3% (34 cases); dielectric constant κ 3% low and 37% (76 cases); Tauc gap 13% low and 23% (31 cases, and 1 with no value). Over amorphous materials of all sorts, they were 1% high and 2% for 50 bond lengths, and 1% high and 13% for 53 coordination numbers. No formation energy or thermal conductivity was compared.", "properties": {"density": {"bar": "met", "least_change_taken_as_resolved": "12%"}, "Young's modulus": {"bar": "missed, with an error in a change of 21% (23% among films), against a bar of 11% and 64% for predicting no change", "least_change_taken_as_resolved": "26%"}, "refractive index": {"bar": "missed, with an error in a change of 4.1% among films, against a bar of 3.5% and 19% for predicting no change", "least_change_taken_as_resolved": "7%"}, "dielectric constant κ": {"bar": "missed, with an error in a change of 37% (45% among films), against a bar of 15% and 90% for predicting no change", "least_change_taken_as_resolved": "57%"}, "Tauc gap": {"bar": "missed, with an error in a change of 23%, against a bar of 9% and 39% for predicting no change", "least_change_taken_as_resolved": "26%"}, "mean bond length": {"bar": "missed, with an error in a change of 2.7% among films, against a bar of 2% and 22% for predicting no change", "least_change_taken_as_resolved": "4%"}, "mean coordination number": {"bar": "missed, with an error in a change of 13% (15% among films), against a bar of 10% and 69% for predicting no change", "least_change_taken_as_resolved": "17%"}}}, "known_limit": "In the comparison with measurements, five of nine films with much La or Zr had a calculated κ of 1.6 to 1.8 times the measured one, though two of LaLuO₃ had a third too little. So a rise in κ that comes from adding either may not be real.", "atoms_in_the_cell": {"Al": 5, "Hf": 18, "La": 15, "O": 66}, "density_g_per_cm3": 6.84, "youngs_modulus_gpa": 91.932, "mean_coordination": 5.816, "mean_bond_length_angstrom": 2.219, "formation_energy_ev_per_atom": -3.673, "bulk_modulus_gpa": 95.295, "shear_modulus_gpa": 34.323, "failures": [], "structure_from_the_learned_potential": {"cubic_cell_side_angstrom": 11.624, "positions_angstrom": {"Al": [[2.701, 2.997, 0.401], [10.798, 3.536, 10.27], [2.783, 7.764, 0.917], [8.221, 4.391, 0.107], [9.596, 3.71, 2.949]], "Hf": [[4.11, 2.081, 9.205], [0.191, 5.731, 8.175], [0.283, 8.456, 10.299], [7.935, 11.123, 6.562], [2.287, 1.871, 3.727], [7.774, 0.034, 1.647], [6.369, 11.619, 10.256], [8.442, 9.02, 4.174], [2.291, 0.999, 6.777], [8.948, 10.249, 9.63], [9.084, 7.74, 7.721], [11.458, 1.517, 1.443], [6.078, 8.605, 8.762], [2.38, 8.0, 3.997], [2.144, 10.893, 1.908], [8.119, 2.32, 8.741], [7.617, 5.73, 2.612], [5.129, 1.206, 1.275]], "La": [[2.955, 4.637, 6.13], [0.18, 5.609, 0.887], [10.499, 9.64, 1.484], [4.032, 5.125, 2.428], [3.337, 5.801, 10.137], [5.172, 11.086, 4.294], [10.773, 6.472, 4.99], [1.086, 0.372, 9.868], [10.739, 2.615, 6.496], [2.5, 8.933, 7.471], [6.077, 8.669, 0.658], [5.584, 7.331, 5.463], [6.419, 5.151, 8.526], [11.558, 10.427, 4.887], [7.009, 2.775, 5.07]], "O": [[0.71, 11.26, 0.622], [9.951, 5.949, 7.257], [9.132, 7.837, 5.701], [3.181, 9.429, 1.101], [2.053, 6.469, 8.106], [2.332, 4.699, 0.538], [11.334, 2.109, 11.152], [2.506, 2.333, 10.437], [8.244, 3.74, 1.806], [0.502, 4.778, 6.433], [3.336, 2.697, 7.411], [11.135, 3.313, 2.283], [4.734, 8.706, 7.313], [9.751, 0.464, 1.733], [8.179, 8.335, 9.533], [3.515, 1.008, 5.072], [10.952, 7.731, 0.369], [1.779, 7.346, 11.161], [7.835, 10.397, 11.423], [0.738, 0.464, 3.192], [3.115, 0.342, 8.512], [5.01, 5.451, 6.688], [4.333, 3.024, 1.167], [9.242, 3.105, 4.54], [11.07, 7.591, 8.76], [5.323, 7.002, 9.688], [1.838, 2.041, 1.578], [1.133, 2.086, 5.354], [9.604, 5.527, 3.142], [6.201, 4.839, 3.639], [7.665, 3.729, 10.201], [1.051, 7.956, 5.469], [4.309, 6.926, 0.806], [10.72, 10.087, 10.512], [2.901, 3.732, 3.863], [6.881, 9.607, 5.364], [7.426, 3.492, 7.219], [8.867, 1.216, 7.039], [1.737, 10.705, 6.24], [9.45, 9.801, 7.661], [10.407, 8.589, 3.601], [6.501, 0.652, 5.777], [7.125, 7.272, 7.455], [0.529, 1.214, 7.794], [1.946, 6.959, 2.279], [4.576, 0.727, 11.006], [3.959, 9.052, 4.466], [5.47, 9.737, 10.354], [3.514, 6.397, 4.488], [8.292, 9.787, 2.31], [1.291, 9.557, 3.085], [3.63, 0.476, 2.566], [10.032, 3.144, 8.756], [8.496, 0.585, 9.716], [9.216, 10.781, 4.972], [4.588, 4.031, 9.533], [7.358, 5.906, 0.671], [6.1, 1.555, 8.953], [1.596, 9.646, 9.446], [0.442, 4.744, 9.868], [7.014, 10.529, 8.4], [7.166, 7.528, 3.382], [6.919, 1.211, 0.259], [6.578, 1.197, 2.907], [9.952, 4.581, 11.424], [5.814, 10.725, 1.676]]}}, "structure_relaxed_by_dft": {"cubic_cell_side_angstrom": 11.634, "positions_angstrom": {"Al": [[2.699, 3.01, 0.415], [10.827, 3.532, 10.282], [2.779, 7.726, 0.95], [8.222, 4.424, 0.088], [9.598, 3.723, 2.941]], "Hf": [[4.112, 2.1, 9.181], [0.193, 5.739, 8.192], [0.281, 8.478, 10.317], [7.933, 11.14, 6.566], [2.286, 1.836, 3.734], [7.785, 0.038, 1.624], [6.357, 0.006, 10.247], [8.464, 9.036, 4.175], [2.26, 0.989, 6.786], [8.946, 10.271, 9.656], [9.102, 7.77, 7.733], [11.481, 1.506, 1.435], [6.074, 8.615, 8.755], [2.373, 8.0, 4.011], [2.168, 10.862, 1.914], [8.129, 2.327, 8.76], [7.647, 5.761, 2.58], [5.147, 1.225, 1.266]], "La": [[2.992, 4.678, 6.198], [0.156, 5.616, 0.899], [10.513, 9.652, 1.495], [4.017, 5.096, 2.482], [3.346, 5.795, 10.185], [5.198, 11.097, 4.269], [10.765, 6.459, 5.013], [1.121, 0.372, 9.882], [10.732, 2.621, 6.521], [2.463, 8.896, 7.495], [6.018, 8.676, 0.645], [5.614, 7.344, 5.443], [6.447, 5.179, 8.511], [11.577, 10.452, 4.887], [6.978, 2.84, 5.098]], "O": [[0.76, 11.268, 0.609], [9.954, 5.964, 7.309], [9.118, 7.833, 5.713], [3.225, 9.383, 1.142], [2.089, 6.431, 8.118], [2.313, 4.708, 0.556], [11.38, 2.109, 11.16], [2.536, 2.365, 10.446], [8.25, 3.777, 1.792], [0.49, 4.772, 6.451], [3.344, 2.676, 7.356], [11.13, 3.295, 2.278], [4.705, 8.671, 7.315], [9.769, 0.462, 1.716], [8.18, 8.354, 9.534], [3.456, 0.877, 5.069], [10.962, 7.743, 0.373], [1.776, 7.36, 11.192], [7.824, 10.409, 11.429], [0.755, 0.42, 3.152], [3.126, 0.361, 8.517], [5.134, 5.371, 6.599], [4.334, 3.043, 1.163], [9.225, 3.176, 4.551], [11.141, 7.639, 8.726], [5.326, 7.022, 9.709], [1.831, 2.097, 1.616], [1.053, 1.974, 5.326], [9.648, 5.551, 3.108], [6.209, 4.884, 3.599], [7.654, 3.754, 10.201], [1.037, 7.947, 5.481], [4.313, 6.889, 0.847], [10.722, 10.095, 10.53], [2.995, 3.661, 3.985], [6.893, 9.632, 5.369], [7.477, 3.505, 7.234], [8.88, 1.202, 7.079], [1.646, 10.692, 6.339], [9.455, 9.824, 7.678], [10.399, 8.585, 3.602], [6.522, 0.675, 5.754], [7.128, 7.306, 7.455], [0.533, 1.269, 7.845], [1.945, 6.928, 2.314], [4.576, 0.749, 11.009], [3.95, 9.076, 4.437], [5.462, 9.759, 10.346], [3.508, 6.406, 4.534], [8.302, 9.815, 2.316], [1.265, 9.525, 3.062], [3.626, 0.485, 2.536], [10.036, 3.151, 8.781], [8.483, 0.59, 9.735], [9.245, 10.782, 4.997], [4.574, 4.072, 9.423], [7.394, 5.959, 0.646], [6.098, 1.573, 8.948], [1.614, 9.651, 9.48], [0.437, 4.767, 9.891], [7.014, 10.543, 8.404], [7.189, 7.547, 3.382], [6.926, 1.211, 0.232], [6.589, 1.219, 2.883], [9.958, 4.568, 11.428], [5.812, 10.753, 1.675]]}}, "run_times": ["melt and quench on the learned potential PET-MAD-S 1.6 (with VASP's single points, to correct its pressure), 6 runs (96 to 104 atoms): 7,357 to 9,866 s each on 4 vCPUs (AMD EPYC).", "r²SCAN+rVV10 relaxation in VASP, 6 runs (96 to 104 atoms): 677 to 2,571 s each on 16 vCPUs (AMD EPYC).", "r²SCAN response to a field in VASP, 4 runs (96 to 104 atoms): 1,416 to 2,311 s each on 16 vCPUs (Intel Xeon).", "r²SCAN+rVV10 force constants in VASP, 4 runs (96 to 104 atoms): 834 to 2,279 s each on 16 vCPUs (AMD EPYC).", "r²SCAN+rVV10 elastic constants in VASP, 6 runs (96 to 104 atoms): 1,589 to 4,162 s each on 16 vCPUs (AMD EPYC, Intel Xeon).", "HSE06 levels in VASP, 4 runs (96 to 104 atoms): 322 to 426 s each on 16 vCPUs (AMD EPYC, Intel Xeon).", "r²SCAN optical spectrum in VASP, 4 runs (96 to 104 atoms): 1,140 to 1,863 s each on 16 vCPUs (AMD EPYC)."]}